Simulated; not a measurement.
{"formula": "La4Ni3RuSi4", "space_group": "P-4m2", "property": "magnetic moments under pressure", "method": {"name": "r²SCAN, from cells of slightly less and more volume with the shape and atoms relaxed, at 0 K", "program": "dft", "known_error": "In our tests of r²SCAN on three strongly magnetic metals, the net moment's fall with pressure was within 12% of the measured one in two of them, but three times too small in YFe₂, and in 29 crystals whose d ln m/d ln V was 1 or more, another meta-GGA found no magnetic order in half, and typically differed by a factor of two in the rest."}, "caution": "The crystal's structure or ground state is in some doubt; see the notes after the results.", "values": {"log_moment_slope_with_log_volume": 0.44, "hydrostatic_bulk_modulus_GPa": 48.3}, "structure": {"cell": {"a": 4.127, "c": 14.456}, "sites": [["La", "2g", 0, 0.5, 0.1512], ["La", "2g", 0, 0.5, 0.6598], ["Ni", "1a", 0, 0, 0], ["Ni", "1b", 0.5, 0.5, 0], ["Ni", "1c", 0.5, 0.5, 0.5], ["Ru", "1d", 0, 0, 0.5], ["Si", "2g", 0, 0.5, 0.4147], ["Si", "2g", 0, 0.5, 0.9204]], "relaxed_in": "r²SCAN", "starting_structure": "a calculated one, made by putting other elements into a structure from the Materials Project or the Crystallography Open Database and relaxing it with the learned potential PET-OMat"}, "ground_state": {"method": "r²SCAN", "program": "dft", "energy_above_hull_meV_per_atom": 40, "magnetic_order": "ferromagnetic", "kind_of_order_is_decided_in_this_method": false}, "notes_on_the_results": {"notes": ["With 2% less and more volume (steps of 0.02 in ln V), and the shape and atoms relaxed, in the same magnetic order, the pressure changes by +1.08 and −0.85 GPa, which is a bulk modulus of 48.3 GPa. Each 1% of volume changes a by 0.10% and c by 0.79%.", "The integral of the spin density's size, which is 0.06 μB per atom, changes by −0.94% when squeezed and by +0.83% when stretched, so d ln m/d ln V is 0.44. The net moment changes by +0.005 and −0.010 μB per formula unit.", "The remaining notes are on the crystal's structure and ground state.", "The magnetic order is undecided, since the lowest states are too close to rank with confidence. DFT often gives a metal weak moments that the real one lacks, so this one's may not be real."]}, "run_times": {"this_property": ["r²SCAN relaxation in a fixed cell, 7 runs (12 atoms, 392 k-points, spin-polarised): from 44 s to 77 s (both of those: 2 steps) on 16 vCPUs (AMD EPYC), summing to 7.2 min."]}}